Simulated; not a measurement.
{"layers_of": "chd", "formula": "C6H8", "series": "Only the coverage changes.", "abbreviations": {"chd": "1,3-cyclohexadiene, C6H8"}, "face": "Ir(100)", "about": "Part of a network of reactions for the thermal atomic layer deposition of Ir on itself. The slab was cut from the crystal at rev-vdW-DF2's lattice (a = 3.859 Å), and is 7.7 Å thick, with its lowest 60% of atoms held. In rev-vdW-DF2 its surface energy is 22% above that of the lowest face that was tried, (111). In rev-vdW-DF2's tests of this slab with Cl, CO and an adatom, a finer k-mesh than the energies' moved an energy of adsorption by up to 0.009 eV (0.5%), a wider cell (where the site was the same) by 0.02 eV (0.9%), and more held layers by 0.06 eV (3.3%), where the percentages are of those energies' mean size. This face is as it was cut. A real clean Ir(100) takes on a denser, nearly hexagonal top layer, which many adsorbates undo, and which wasn't calculated.", "method": "Plane-wave PAW DFT in our DFT code. rev-vdW-DF2 made the structures and vibrations, from starts that learned potentials proposed, and r²SCAN+rVV10, optB88-vdW and RPBE are single points on those structures. optB88-vdW is close kin to rev-vdW-DF2, so their agreement shows little. RPBE has no dispersion, so it binds large fragments too weakly, to the slab and to each other. A star marks what is adsorbed. Energies are electronic, with no zero-point energy unless they say so. PET-MAD ran with D3 dispersion. The slab is Ir125, with its lowest 75 atoms held, in a cell of 1.86 nm² by 27.5 Å, with a dipole correction. Its k-mesh is 2×2 shifted for structures and 3×3 shifted for energies, which are extrapolated from a Gaussian smearing of 0.2 eV. Each energy had a search for lower electronic states. rev-vdW-DF2's also tested for a magnet, and the other methods have spin only where it found one. Each layer is the lowest that was found with every copy whole and touching the slab, and with no atom of the slab over about 1.8 Å from its site. It has to repeat with the cell, so an order that doesn't fit is missed. Copies may not come within bonding distance, of about 1.25 single bonds, except by metal, Si or B atoms, or as bare P. Nothing here tests a layer against breaking up, or against a compound of the film. The cell holds only a few copies, and some counts can't pack evenly in it. So where the binding jumps, and by how much, depends on the cell as well as on the ligand. ", "known_errors": ["Against 9 binding energies of H, O and small molecules on Ru, Rh and Ir, derived from measurements, the mean absolute error was 0.33 eV (29% of the mean size) in rev-vdW-DF2, 0.49 (43%) in r²SCAN+rVV10, 0.33 (29%) in optB88-vdW and 0.29 (25%) in RPBE. In rev-vdW-DF2, all of them were too strong. RPBE's error is mostly that of NH₃ and two alkanes, which it binds too weakly or not at all. In rev-vdW-DF2, 7 differences between them of over 0.2 eV (0.61 on average) were 25% off, and 100% had the right sign. So rev-vdW-DF2 missed our pass mark (0.2 eV and 25%, with differences under 50% off and 85% right in sign). Trends between faces are barely tested. No measured case had a halogen, a precursor or a large ligand, or was on Mo or a compound.", "Against the 7 densest layers seen in vacuum on Ru and Rh, the mean absolute error was 0.10 of a layer (17% of the mean size) in rev-vdW-DF2, 0.14 (23%) in r²SCAN+rVV10, 0.10 (17%) in optB88-vdW and 0.08 (14%) in RPBE. Ours end where one more molecule binds by under 30 kT, partly at assumed temperatures, and Cl's and Br's were 56% and 31% too dense in rev-vdW-DF2, though slow sticking may limit the measured ones. Against 2 measured falls of binding with coverage on Ru, the mean absolute error was 0.18 eV (41% of the mean size) in rev-vdW-DF2, 0.15 (34%) in r²SCAN+rVV10, 0.18 (40%) in optB88-vdW and 0.07 (16%) in RPBE. So rev-vdW-DF2 met our pass mark (20% in the layers, and 0.2 eV and 50% in the falls). No measured case was of a large ligand, or on Mo or a compound.", "For 42 random fragments and faces, a search twice as long from another seed differed by 0.010 eV a copy on average over 216 counts (4% of their mean change with coverage), and 0.24 at worst, where no atom of the slab had moved by over 0.8 Å. Where one had, it was 0.037 eV a copy on average over 69 counts (11% of their mean change with coverage), and 0.23 at worst.", "In 54 random cases with no spin in the narrower cells, VASP's r²SCAN+rVV10 gave the changes in a copy's mean energy with coverage within 0.011 eV of this program's on average (2.4% of their mean size), and 0.05 eV at worst."], "search": "At each count the learned potential PET-MAD began 80 to 96 relaxations, of ordered and random arrangements and of changes to the lowest. Another learned potential also ranked the lowest, with short anneals. DFT relaxed up to 4 of each count, and a lower one may exist.", "reaction": "chd(g) → chd*", "how_to_read": "A further copy's energy is the mean for those added since the row before. Structures have z from the clean slab's highest atom, and leave out H. Distances between copies leave out H.", "clean_face_in_rev-vdW-DF2": {"sides_Å": [[13.64, 0.0], [0.0, 13.64]], "repeats_of_its_smallest_cell": 25, "work_function_eV": 5.81, "highest_atoms_Å": "Ir 1.36 1.36 -1.82; Ir 1.36 4.09 -1.82; Ir 1.36 6.82 -1.82; Ir 1.36 9.55 -1.82; Ir 1.36 12.28 -1.82; Ir 4.09 1.36 -1.82; Ir 4.09 4.09 -1.82; Ir 4.09 6.82 -1.82; Ir 4.09 9.55 -1.82; Ir 4.09 12.28 -1.82; Ir 6.82 1.36 -1.82; Ir 6.82 4.09 -1.82; Ir 6.82 6.82 -1.82; Ir 6.82 9.55 -1.82; Ir 6.82 12.28 -1.82; Ir 9.55 1.36 -1.82; Ir 9.55 4.09 -1.82; Ir 9.55 6.82 -1.82; Ir 9.55 9.55 -1.82; Ir 9.55 12.28 -1.82; Ir 12.28 1.36 -1.82; Ir 12.28 4.09 -1.82; Ir 12.28 6.82 -1.82; Ir 12.28 9.55 -1.82; Ir 12.28 12.28 -1.82; Ir 0.00 0.00 0.00; Ir 0.00 2.73 0.00; Ir 0.00 5.46 0.00; Ir 0.00 8.19 0.00; Ir 0.00 10.91 0.00; Ir 2.73 0.00 0.00; Ir 2.73 2.73 0.00; Ir 2.73 5.46 0.00; Ir 2.73 8.19 0.00; Ir 2.73 10.91 0.00; Ir 5.46 0.00 0.00; Ir 5.46 2.73 0.00; Ir 5.46 5.46 0.00; Ir 5.46 8.19 0.00; Ir 5.46 10.91 0.00; Ir 8.19 0.00 0.00; Ir 8.19 2.73 0.00; Ir 8.19 5.46 0.00; Ir 8.19 8.19 0.00; Ir 8.19 10.91 0.00; Ir 10.91 0.00 0.00; Ir 10.91 2.73 0.00; Ir 10.91 5.46 0.00; Ir 10.91 8.19 0.00; Ir 10.91 10.91 0.00"}, "layers": [{"copies": 1, "per_nm²": 0.5, "each_further_copy_eV": {"rev-vdW-DF2": -3.01, "r²SCAN+rVV10": -3.42, "optB88-vdW": -2.87, "RPBE": -1.4, "range": "2.02 eV, 76% of their mean size (0.55 eV without RPBE)", "signs": "agree"}, "in_rev-vdW-DF2": {"copies_by_their_bonds": {"C to 1 Ir (×4)": 1}, "bonds_to_the_slab_Å": {"C–Ir": "2.15 to 2.19"}, "mean_bader_charge_e": -0.11, "work_function_eV": 5.22, "largest_move_of_a_slab_atom_Å": 0.05, "structure_Å": "C 0.74 0.62 2.02; C 0.74 2.11 2.02; C 2.08 2.77 2.10; C 3.11 2.13 3.03; C 3.11 0.60 3.02; C 2.08 -0.04 2.10"}}, {"copies": 2, "per_nm²": 1.1, "each_further_copy_eV": {"rev-vdW-DF2": -2.95, "r²SCAN+rVV10": -3.36, "optB88-vdW": -2.82, "RPBE": -1.3, "range": "2.06 eV, 79% of their mean size (0.54 eV without RPBE)", "signs": "agree"}, "mean_of_all_copies_eV": {"rev-vdW-DF2": -2.98, "r²SCAN+rVV10": -3.39, "optB88-vdW": -2.85, "RPBE": -1.35}, "in_rev-vdW-DF2": {"copies_by_their_bonds": {"C to 1 Ir (×4)": 2}, "bonds_to_the_slab_Å": {"C–Ir": "2.15 to 2.19"}, "to_the_nearest_other_copy_Å": "4.24", "mean_bader_charge_e": -0.17, "work_function_eV": 4.79, "largest_move_of_a_slab_atom_Å": 0.06, "structure_Å": "C 3.46 4.83 2.02; C 3.47 3.34 2.02; C 4.81 2.69 2.09; C 5.83 3.32 3.03; C 5.83 4.86 3.03; C 4.80 5.49 2.09; C 1.99 10.30 2.02; C 2.00 8.81 2.02; C 0.66 8.15 2.09; C -0.36 8.78 3.04; C -0.38 10.32 3.02; C 0.65 10.95 2.09"}}, {"copies": 3, "per_nm²": 1.6, "each_further_copy_eV": {"rev-vdW-DF2": -2.89, "r²SCAN+rVV10": -3.29, "optB88-vdW": -2.77, "RPBE": -1.18, "range": "2.11 eV, 83% of their mean size (0.52 eV without RPBE)", "signs": "agree"}, "mean_of_all_copies_eV": {"rev-vdW-DF2": -2.95, "r²SCAN+rVV10": -3.36, "optB88-vdW": -2.82, "RPBE": -1.29}, "in_rev-vdW-DF2": {"copies_by_their_bonds": {"C to 1 Ir (×4)": 3}, "bonds_to_the_slab_Å": {"C–Ir": "2.15 to 2.19"}, "to_the_nearest_other_copy_Å": "4.22 to 4.31", "mean_bader_charge_e": -0.22, "work_function_eV": 4.48, "largest_move_of_a_slab_atom_Å": 0.07, "structure_Å": "C 11.52 0.75 2.02; C 13.02 0.75 2.02; C 13.68 2.09 2.10; C 13.05 3.11 3.03; C 11.51 3.12 3.04; C 10.87 2.10 2.10; C 3.47 11.53 2.01; C 3.47 13.03 2.01; C 4.82 13.68 2.09; C 5.84 13.04 3.03; C 5.83 11.51 3.04; C 4.81 10.88 2.09; C 13.02 10.17 2.02; C 11.52 10.16 2.02; C 10.87 8.81 2.10; C 11.51 7.79 3.03; C 13.05 7.81 3.04; C 13.68 8.83 2.10"}}, {"copies": 4, "per_nm²": 2.1, "each_further_copy_eV": {"rev-vdW-DF2": -2.89, "r²SCAN+rVV10": -3.27, "optB88-vdW": -2.79, "RPBE": -1.02, "range": "2.25 eV, 90% of their mean size (0.48 eV without RPBE)", "signs": "agree"}, "mean_of_all_copies_eV": {"rev-vdW-DF2": -2.94, "r²SCAN+rVV10": -3.34, "optB88-vdW": -2.81, "RPBE": -1.23}, "in_rev-vdW-DF2": {"copies_by_their_bonds": {"C to 1 Ir (×4)": 4}, "bonds_to_the_slab_Å": {"C–Ir": "2.15 to 2.19"}, "to_the_nearest_other_copy_Å": "3.69", "mean_bader_charge_e": -0.25, "work_function_eV": 4.24, "largest_move_of_a_slab_atom_Å": 0.08, "structure_Å": "C 12.89 12.98 2.01; C 12.88 11.49 2.01; C 11.53 10.85 2.09; C 10.50 11.49 3.02; C 10.54 13.03 3.05; C 11.55 13.65 2.10; C 1.99 3.40 2.03; C 2.01 4.89 2.01; C 0.67 5.56 2.09; C -0.32 4.95 3.08; C -0.39 3.42 3.03; C 0.64 2.76 2.11; C 3.47 12.98 2.02; C 3.45 11.48 2.01; C 4.78 10.82 2.09; C 5.77 11.42 3.07; C 5.85 12.95 3.03; C 4.82 13.61 2.11; C 6.21 3.39 2.01; C 6.22 4.88 2.01; C 7.57 5.52 2.09; C 8.60 4.88 3.02; C 8.56 3.35 3.05; C 7.55 2.72 2.10"}}, {"copies": 5, "per_nm²": 2.7, "each_further_copy_eV": {"rev-vdW-DF2": -2.5, "r²SCAN+rVV10": -2.9, "optB88-vdW": -2.38, "RPBE": -0.33, "range": "2.57 eV, 127% of their mean size (0.52 eV without RPBE)", "signs": "agree"}, "mean_of_all_copies_eV": {"rev-vdW-DF2": -2.85, "r²SCAN+rVV10": -3.25, "optB88-vdW": -2.73, "RPBE": -1.05}, "in_rev-vdW-DF2": {"copies_by_their_bonds": {"C to 1 Ir (×4)": 5}, "bonds_to_the_slab_Å": {"C–Ir": "2.14 to 2.19"}, "to_the_nearest_other_copy_Å": "3.62", "mean_bader_charge_e": -0.29, "work_function_eV": 4.1, "largest_move_of_a_slab_atom_Å": 0.08, "structure_Å": "C 8.84 7.54 1.98; C 10.32 7.41 2.01; C 10.88 6.02 2.10; C 10.14 5.00 2.98; C 8.67 5.35 3.19; C 8.09 6.24 2.10; C 11.57 13.00 1.98; C 13.05 12.86 2.01; C 13.61 11.47 2.10; C 12.87 10.45 2.98; C 11.39 10.80 3.19; C 10.82 11.70 2.10; C 0.65 4.81 1.98; C 2.14 4.68 2.01; C 2.69 3.29 2.10; C 1.95 2.27 2.98; C 0.48 2.62 3.19; C -0.09 3.52 2.10; C 3.38 10.27 1.98; C 4.87 10.14 2.01; C 5.42 8.75 2.10; C 4.68 7.73 2.98; C 3.21 8.08 3.19; C 2.64 8.97 2.10; C 6.11 2.08 1.98; C 7.60 1.95 2.01; C 8.15 0.56 2.10; C 7.41 -0.46 2.98; C 5.94 -0.11 3.19; C 5.36 0.79 2.10"}}, {"copies": 6, "per_nm²": 3.2, "each_further_copy_eV": {"rev-vdW-DF2": 1.07, "r²SCAN+rVV10": 0.94, "optB88-vdW": 0.94, "RPBE": 2.52, "range": "1.58 eV, 116% of their mean size (0.13 eV without RPBE)", "signs": "agree"}, "mean_of_all_copies_eV": {"rev-vdW-DF2": -2.2, "r²SCAN+rVV10": -2.55, "optB88-vdW": -2.11, "RPBE": -0.45}, "in_rev-vdW-DF2": {"copies_by_their_bonds": {"C to 1 Ir (×4)": 4, "C to 1 Ir (×2)": 2}, "bonds_to_the_slab_Å": {"C–Ir": "2.12 to 2.22"}, "to_the_nearest_other_copy_Å": "3.20 to 3.55", "mean_bader_charge_e": -0.26, "work_function_eV": 4.09, "largest_move_of_a_slab_atom_Å": 0.13, "structure_Å": "C 2.96 6.36 2.16; C 2.64 5.70 3.46; C 2.11 6.39 4.49; C 1.74 7.84 4.45; C 2.39 8.58 3.27; C 2.24 7.68 2.04; C 11.57 12.93 1.99; C 13.06 12.91 2.00; C 13.71 11.56 2.08; C 13.07 10.53 3.01; C 11.55 10.66 3.13; C 10.92 11.59 2.10; C 8.39 2.20 2.09; C 7.80 2.97 3.22; C 7.50 2.33 4.36; C 7.68 0.85 4.58; C 8.44 0.12 3.43; C 7.98 0.75 2.12; C 12.92 3.52 2.00; C 11.44 3.44 1.98; C 10.72 4.75 2.06; C 11.27 5.71 3.09; C 12.78 5.90 3.00; C 13.50 4.89 2.10; C 4.76 1.90 2.00; C 4.72 0.41 1.97; C 3.36 -0.20 2.09; C 2.58 0.45 3.21; C 2.40 1.96 3.03; C 3.44 2.59 2.10; C 6.16 10.14 2.00; C 7.65 10.19 1.99; C 8.34 8.86 2.07; C 7.76 7.89 3.08; C 6.23 7.75 2.99; C 5.58 8.77 2.06"}}, {"copies": 8, "per_nm²": 4.3, "each_further_copy_eV": {"rev-vdW-DF2": 1.36, "r²SCAN+rVV10": 1.16, "optB88-vdW": 1.25, "RPBE": 3.29, "range": "2.13 eV, 121% of their mean size (0.20 eV without RPBE)", "signs": "agree"}, "mean_of_all_copies_eV": {"rev-vdW-DF2": -1.31, "r²SCAN+rVV10": -1.62, "optB88-vdW": -1.27, "RPBE": 0.48}, "in_rev-vdW-DF2": {"copies_by_their_bonds": {"C to 1 Ir (×2)": 5, "C to 1 Ir (×4)": 2, "C to 1 Ir (×2); H to 1 Ir": 1}, "bonds_to_the_slab_Å": {"C–Ir": "2.08 to 2.24", "H–Ir": "1.90"}, "to_the_nearest_other_copy_Å": "3.08 to 3.27", "mean_bader_charge_e": -0.24, "work_function_eV": 4.03, "largest_move_of_a_slab_atom_Å": 0.17, "structure_Å": "C 8.85 2.84 2.04; C 7.93 2.61 3.17; C 8.34 2.00 4.30; C 9.75 1.50 4.48; C 10.75 2.07 3.44; C 10.11 2.02 2.06; C 10.79 9.25 2.15; C 11.18 8.67 3.48; C 11.51 9.47 4.51; C 11.53 10.97 4.47; C 10.84 11.49 3.20; C 11.33 10.64 2.04; C 0.08 1.97 2.09; C 0.49 2.58 3.39; C 0.59 1.81 4.49; C 0.47 0.31 4.49; C -0.09 -0.25 3.16; C 0.49 0.53 2.01; C 2.71 10.30 2.05; C 2.21 11.14 3.17; C 1.71 10.57 4.28; C 1.59 9.09 4.47; C 2.39 8.30 3.41; C 2.11 8.93 2.05; C 3.05 4.48 2.08; C 3.55 5.03 3.38; C 4.06 4.23 4.34; C 4.24 2.75 4.22; C 3.62 2.17 2.95; C 3.68 3.14 1.79; C 7.57 6.00 1.95; C 6.09 5.99 1.93; C 5.46 7.33 2.11; C 6.08 8.00 3.34; C 7.60 8.15 3.25; C 8.21 7.34 2.11; C 7.53 13.05 1.98; C 7.58 11.56 1.92; C 6.25 10.90 2.06; C 5.55 11.50 3.27; C 5.18 12.94 3.04; C 6.15 13.64 2.08; C 11.45 5.74 2.07; C 10.76 5.39 3.34; C 11.46 5.41 4.49; C 12.93 5.72 4.58; C 13.60 6.05 3.22; C 12.89 5.32 2.10"}}], "denser_layers": "The search stopped once further copies bound over 3.5 eV more weakly than a lone one on PET-MAD. Beyond 5 in the cell further copies are unbound against chd(g) in every method, so those rows are forced packings. A real layer may saturate well before that.", "whether_the_methods_agree_on_further_copies": {"margin_eV": 0.05, "on_each_member's_sign": {"agree": 7, "disagree": 0}, "on_each_pair's_order": {"agree": 19, "disagree": 0, "too_close_to_tell": 2}}, "run_times": ["a search for a fragment's layers with the learned potential PET-MAD (237 atoms): 8,188 s on 16 vCPUs (Intel Xeon).", "anneals by molecular dynamics, and relaxations with a learned potential, and not DFT, 7 runs (139 to 237 atoms): 90 to 150 s each on one shared H100.", "relaxations with a learned potential, and not DFT, 7 runs (139 to 237 atoms): 1 to 3 s each on one shared H100.", "rev-vdW-DF2 relaxation of a slab in our DFT code, 26 runs (125 to 237 atoms): 183 to 1,720 s each on 16 vCPUs (AMD EPYC, Intel Xeon).", "a run of our DFT code that needed more memory, 6 runs (125 to 195 atoms): 279 to 812 s each on 16 vCPUs (AMD EPYC, Intel Xeon).", "rev-vdW-DF2 single point on a slab in our DFT code, with a search for lower electronic states, 8 runs (125 to 237 atoms): 511 to 1,806 s each on 32 vCPUs (AMD EPYC, Intel Xeon).", "r²SCAN+rVV10 single point on a slab in our DFT code, with a search for lower electronic states, 6 runs (125 to 195 atoms): 524 to 1,857 s each on 16 vCPUs (AMD EPYC, Intel Xeon).", "optB88-vdW single point on a slab in our DFT code, with a search for lower electronic states, 6 runs (125 to 195 atoms): 178 to 740 s each on 16 vCPUs (AMD EPYC, Intel Xeon).", "RPBE single point on a slab in our DFT code, with a search for lower electronic states, 6 runs (125 to 195 atoms): 140 to 231 s each on 16 vCPUs (AMD EPYC).", "rev-vdW-DF2 single point on a slab in our DFT code, with a search for lower electronic states (125 atoms): 92 s on 16 vCPUs (AMD EPYC).", "r²SCAN+rVV10 single point on a slab in our DFT code, with a search for lower electronic states, 2 runs (209 to 237 atoms): 393 to 714 s each on 32 vCPUs (AMD EPYC, Intel Xeon).", "optB88-vdW single point on a slab in our DFT code, with a search for lower electronic states, 2 runs (209 to 237 atoms): 279 to 378 s each on 32 vCPUs (Intel Xeon).", "RPBE single point on a slab in our DFT code, with a search for lower electronic states, 2 runs (209 to 237 atoms): 104 to 367 s each on 32 vCPUs (AMD EPYC, Intel Xeon)."]}